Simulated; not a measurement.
{"formula": "Ca2MnTaO6", "space_group": "P-1", "property": "orbital make-up of the electronic states", "method": {"name": "r²SCAN+U (U = 1.7 eV on Mn), with Löwdin's projections of the states", "program": "our DFT code", "known_error": "In our tests on eleven compounds of Cr to Ni, VASP's U, which acts on other orbitals than our DFT code's, gave the d states 1 to 9 points more of the valence edge, in one made the lowest empty state another band's, and moved the d states' centre up by up to 0.4 eV and the anion's p down by up to 0.6 in the five where those were compared, while another choice of orbitals often changes a share by 10 to 60% of itself."}, "notes": ["Our DFT code projects the states on free atoms' orbitals, made orthogonal by Löwdin's method, and our own script averages over energy, so counts and shares are approximate.", "A shell's centre is the mean energy of the middle 80% of its filled states, over all its element's atoms, and its marks are the means around their 10% and 90% points. Its count includes its share of the bonds, so a formally empty shell has one too.", "What a shell has below the lowest energy that is counted, as in the 2s bands of N, O and F, is left out, so its count can be short.", "Energies are from the valence-band top, and states are counted down to −12 eV. A shell may have gaps between its marks, so its centre is a mean and needn't be a level. Weight in a distant band can pull a mark far out, and the centre too.", "The U lowers the filled states of the shell that it acts on and raises the empty ones, so these figures depend on its size.", "The shares of the highest filled and the lowest empty state are means over any states that are degenerate with them. Those within 0.3 eV can differ, since a flatter band nearby can outweigh that state.", "The rest of the states lies in shells that aren't named, such as most elements' outer s, or in no orbital, as between the atoms. Most metals' empty p shells aren't projected on, so their neighbours' counts and shares take in part of that weight.", "The empty d shell of Ca is projected on for the shares, and not for the counts.", "The d shell of Ca is wide enough to take in part of the neighbours' states, so its weight in the filled states can be too high.", "These states are calculated without spin–orbit coupling, which would split Ta 5d.", "The remaining notes are on the crystal's structure and ground state.", "In our tests on oxides, the gap in r²SCAN with a U missed measured ones by 0.5 eV on average, and was about as often too wide as too narrow.", "r²SCAN+U can choose the wrong magnetic order, or give one to a crystal that really has none."], "caution": "The crystal's structure or ground state is in some doubt; see the notes after the results.", "structure": {"cell": {"a": 5.494, "b": 5.646, "c": 7.575, "alpha": 89.64, "beta": 89.79, "gamma": 85.92}, "sites": [["Ca", "2i", -0.0003, 0.4499, 0.7515], ["Ca", "2i", 0.4838, 0.0511, 0.2501], ["Mn", "1a", 0, 0, 0], ["Mn", "1h", 0.5, 0.5, 0.5], ["Ta", "1b", 0, 0, 0.5], ["Ta", "1e", 0.5, 0.5, 0], ["O", "2i", 0.0893, 0.0281, 0.7539], ["O", "2i", 0.1833, 0.2791, 0.4501], ["O", "2i", 0.2172, 0.3146, 0.0436], ["O", "2i", 0.2955, 0.8009, 0.0449], ["O", "2i", 0.3033, 0.7937, 0.4541], ["O", "2i", 0.4137, 0.5292, 0.7455]], "relaxed_in": "r²SCAN+U (U = 1.7 eV on Mn)", "starting_structure": "a guess, made by putting other elements into another crystal's structure, and relaxing or resizing it with learned potentials"}, "values": {"filled_shells": {"Mn 3d": {"electrons_per_atom": 4.9, "centre_eV": -3.69, "lower_mark_eV": -5.7, "upper_mark_eV": -0.9}, "Ta 5d": {"electrons_per_atom": 2.4, "centre_eV": -4.51, "lower_mark_eV": -5.7, "upper_mark_eV": -2.8}, "O 2p": {"electrons_per_atom": 5.1, "centre_eV": -3.06, "lower_mark_eV": -5.3, "upper_mark_eV": -1.4}}, "shares_within_0.3_eV_of_the_valence_band_top_percent": {"O 2p": 53, "Mn 3d": 38, "Ta 5d": 3, "Ca 3d": 1, "the rest": 5}, "shares_within_0.3_eV_of_the_conduction_band_bottom_percent": {"Mn 3d": 54, "O 2p": 27, "Ta 5d": 10, "Ca 3d": 1, "the rest": 8}, "shares_of_the_highest_filled_state_percent": {"O 2p": 55, "Mn 3d": 38, "Ta 5d": 1, "Ca 3d": 1, "the rest": 5}, "shares_of_the_lowest_empty_state_percent": {"Mn 3d": 55, "O 2p": 23, "Ta 5d": 13, "Ca 3d": 1, "the rest": 9}}, "ground_state": {"method": "r²SCAN+U", "program": "our DFT code", "energy_above_hull_meV_per_atom": 0, "magnetic_order": "antiferromagnetic"}, "notes_on_the_results": {"notes": ["The remaining notes are on the crystal's structure and ground state.", "In rougher runs, whose k-points may differ, another magnetic order lies only 1.3 meV per Mn above the one that is given, and has a gap in r²SCAN+U that is about 0.4 eV narrower.", "The electrons with a U may settle in several states, and this is the lowest that a search found in this cell."]}, "run_times": {"this_property": ["Our DFT code, r²SCAN+U single point with density of states, 2 runs (40 atoms, 60 k-points, 400-point k-mesh for the density of states, spin-polarised): 6.7 to 7.0 min each on 16 vCPUs (AMD EPYC).", "Of these, the runs added for the analysis of the shells (methods run: r²SCAN+U) used 1.8 vCPU-hours.", "Of these, the runs added for the analysis of the band edges (methods run: r²SCAN+U) used 1.9 vCPU-hours.", "A calculation may also rest on runs that weren't added for it."]}}